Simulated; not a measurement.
{"formula": "Ba7Sr2", "space_group": "P-62m", "property": "orbital make-up of the electronic states", "method": {"name": "r²SCAN, with Löwdin's projections of the states", "program": "our DFT code", "known_error": "In our tests on 61 crystals, our DFT code and VASP agreed within 0.05 eV on a centre and 1 point on a share nine times in ten, but another choice of orbitals often changes a share by 10 to 60% of itself, and typically moves a centre by 0.1 eV, or by 0.3 for an early metal's d and 0.7 for a metal's p."}, "notes": ["Our DFT code projects the states on free atoms' orbitals, made orthogonal by Löwdin's method, and our own script averages over energy, so counts and shares are approximate.", "A shell's centre is the mean energy of the middle 80% of its filled states, over all its element's atoms, and its marks are the means around their 10% and 90% points. Its count includes its share of the bonds, so a formally empty shell has one too.", "Energies are from the Fermi level, and states are counted down to −17 eV. A shell may have gaps between its marks, so its centre is a mean and needn't be a level. Weight in a distant band can pull a mark far out, and the centre too.", "Densities of states are of both spins, and are converged to about 5%, except beside narrow peaks and in dips. Those at the Fermi level are averaged over about 0.1 eV, so beside a steep edge they take in its tail.", "The rest of the states lies in shells that aren't named, such as most elements' outer s, or in no orbital, as between the atoms. Most metals' empty p shells aren't projected on, so their neighbours' counts and shares take in part of that weight.", "The empty d shells of Ba and Sr are projected on for the shares, and not for the counts.", "The d shells of Ba and Sr are wide enough to take in part of the neighbours' states, so their weight at the Fermi level can be too high.", "These states are calculated without spin–orbit coupling, which would split Ba 5p."], "structure": {"cell": {"a": 12.4, "c": 4.34}, "sites": [["Ba", "1a", 0, 0, 0], ["Ba", "3f", 0.3487, 0, 0], ["Ba", "3g", 0.6766, 0, 0.5], ["Sr", "2d", "1/3", "2/3", 0.5]], "relaxed_in": "r²SCAN", "starting_structure": "a calculated one from the Alexandria database"}, "values": {"filled_shells": {"Ba 5p": {"electrons_per_atom": 6.0, "centre_eV": -14.68, "lower_mark_eV": -14.9, "upper_mark_eV": -14.6}}, "states_at_the_fermi_level_per_eV_per_atom": 1.01, "mean_states_per_eV_per_atom_in_ranges_from_the_fermi_level": {"−1.5 to 0 eV": 1.07, "−0.3 to 0 eV": 1.08, "0 to 0.3 eV": 1.02, "0 to 1.5 eV": 1.81}, "shares_at_the_fermi_level_percent": {"Ba 5d": 69, "Sr 4d": 13, "the rest": 18}, "states_at_the_fermi_level_per_eV_per_atom_of_its_element": {"Ba 5d": 0.9, "Sr 4d": 0.57}}, "ground_state": {"method": "r²SCAN", "program": "our DFT code", "energy_above_hull_meV_per_atom": 7, "magnetic_order": "ferromagnetic", "kind_of_order_is_decided_in_this_method": false}, "notes_on_the_results": {"notes": ["Within 1.5 eV of the Fermi level the density of states, per eV and atom and averaged over about 0.1 eV, is highest (2.68) at +1.05 eV. Within 1.5 eV of the Fermi level it is lowest (0.49) at the lower end of that range.", "The remaining notes are on the crystal's structure and ground state.", "The magnetic order is undecided, since the states that were compared may fill their orbitals differently. DFT often gives a metal weak moments that the real one lacks, so this one's may not be real."]}, "run_times": {"this_property": ["Our DFT code, r²SCAN single point with density of states, 4 runs (9 atoms, 128 k-points, 540-point k-mesh for the density of states, spin-polarised): 3.4 to 5.5 min each on 16 vCPUs, summing to 17 min.", "Of these, the runs added for the analysis of the shells (methods run: r²SCAN) used 2.5 vCPU-hours.", "Of these, the runs added for the analysis of the Fermi level (methods run: r²SCAN) used 2.1 vCPU-hours.", "A calculation may also rest on runs that weren't added for it."]}}